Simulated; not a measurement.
{"formula": "Y6PtTe3S2", "space_group": "C2/m", "property": "Bader charges", "method": {"name": "r²SCAN+rVV10, with Bader's analysis of the density", "program": "our DFT code", "known_error": "In our tests on over 100 crystals, our DFT code's and VASP's mean charges of an element differed by 0.01 e in the median, and by about 0.3 e at most, in perchlorates, where our DFT code's match a calculation with all the electrons."}, "notes": ["A Bader charge is not an oxidation state: in a salt it's usually smaller, and in an alloy it also counts how the atoms share the space.", "Our own script averages the atoms' charges, and gives any maximum of the density on a bond between two like atoms of a non-metal or metalloid to those atoms.", "Electrons between the atoms, as in an electride, count as an atom's unless the density has a maximum there.", "The values leave out spin–orbit coupling."], "structure": {"cell": {"a": 7.173, "b": 12.417, "c": 7.359, "beta": 109.03}, "sites": [["Y", "4i", 0.2537, 0, 0.7831], ["Y", "8j", 0.2332, 0.1625, 0.214], ["Pt", "2a", 0, 0, 0], ["Te", "2d", 0, 0.5, 0.5], ["Te", "4h", 0, 0.1714, 0.5], ["S", "4g", 0, 0.3339, 0]], "relaxed_in": "r²SCAN+rVV10", "starting_structure": "a calculated one from the Alexandria database"}, "values": {"mean_charges_e": {"Y": 1.74, "Pt": -2.82, "Te": -1.44, "S": -1.63}, "mean_basin_volumes_Å3": {"Y": 16.1, "Pt": 37.5, "Te": 39.3, "S": 28.9}}, "ground_state": {"method": "r²SCAN+rVV10", "program": "our DFT code", "energy_above_hull_meV_per_atom": 22, "magnetic_order": "none"}, "run_times": {"this_property": ["Our DFT code, r²SCAN+rVV10 single point with Bader charges (12 atoms, 288 k-points): 26 s on 16 vCPUs (AMD EPYC)."]}}